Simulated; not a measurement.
{"formula": "Ba2Pd3Sn", "space_group": "R-3m", "property": "Mössbauer parameters", "of": {"nucleus": "119Sn"}, "method": {"name": "r²SCAN", "program": "dft", "known_error": "In our tests its isomer shifts missed 27 measured ones by 0.12 mm/s on average, and its splittings were typically a quarter off, and too large for tin(II)."}, "notes": ["The parameters are for atoms at rest. Velocities are for the γ ray of 23.87 keV. The splitting has the sign of eQVzz, for the excited level's tabulated quadrupole moment Q of −132 mb (Stone, IAEA, INDC(NDS)-0833, 2021).", "The isomer shift is against CaSnO₃ or SnO₂, from the density at the nucleus by a straight line that is fitted to the measured shifts of 27 sites. How well it ranks similar crystals hasn't been tested.", "Spin–orbit coupling is left out, which can move the gradients at and beside Sn. In our tests it moved some heavy elements' by next to nothing, and Bi's in Bi₂Se₃ by over half."], "values": {"sites": {"Sn": {"isomer_shift_mm_per_s": 1.63, "quadrupole_splitting_mm_per_s": -0.71, "Vzz_1e21_V_per_m2": 8.58, "asymmetry": 0, "Vzz_axis": "along c"}}}, "structure": {"cell": {"a": 6.127, "c": 13.196}, "sites": [["Ba", "6c", 0, 0, 0.3714], ["Pd", "9d", 0.5, 0, 0.5], ["Sn", "3a", 0, 0, 0]], "relaxed_in": "r²SCAN", "starting_structure": "a calculated one from the Alexandria database"}, "ground_state": {"method": "r²SCAN", "program": "dft", "energy_above_hull_meV_per_atom": 99, "magnetic_order": "none"}, "notes_on_the_results": {"notes": ["By Löwdin's projections, Sn's valence shell holds 1.28 s and 2.96 p electrons, of which the p orbital along the axis of Vzz holds 0.94 electrons, and the two across it 1.01 each on average. These counts move charge from anions to cations, so they compare only between sites with like neighbours, and to about 0.03 electron. In our tests an imbalance of under 0.2 electron followed the gradient poorly. In a few test crystals an s electron was worth about +3.6 mm/s of shift, and a p electron −0.4."]}, "run_times": {"this_property": ["r²SCAN single point with electric field gradients (6 atoms, 15×15×15 k-mesh): 16 s on 16 vCPUs (AMD EPYC).", "r²SCAN single point with electric field gradients (6 atoms, 11×11×11 k-mesh): 21 s on 4 vCPUs (AMD EPYC).", "r²SCAN single point (6 atoms, 676 k-points): 18 s on 4 vCPUs (AMD EPYC).", "Together these used 6.9 vCPU-minutes."]}}